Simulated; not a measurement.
{"formula": "Ag3NbSe2S2", "space_group": "Cmm2", "property": "doping limits", "method": {"name": "r²SCAN+rVV10 supercells of the charged native defects, at one k-point, corrected for their size, and set against HSE06's band edges", "program": "VASP 6.6.1, with our DFT code for the band edges and the permittivity, and pydefect 0.10.1 for the correction", "known_error": "Where two crystals' limits differed by 0.75 eV or more, the one with the lower value had reached the higher measured carrier density in 26 of 26 p-type pairs, mostly against three oxides, and 36 of 47 n-type ones, and in wide gaps the limits can be too hopeful by 0.7 eV or more."}, "notes": ["The limits are from vacancies of Ag, Nb, Se and S; interstitial Ag, Nb, Se and S; the antisites S on Ag, S on Nb, Se on Ag, Se on Nb, Ag on S, Ag on Se, Nb on S, Nb on Se, Nb on Ag and Ag on Nb. Net charges are in brackets, with any spin. With its electrons paired, each is taken at its usual charges, or, if it has none, at growing charges of both signs, up to one that is too great for it, and beyond 4 only as far as its ions' full charges lead. Unpaired electrons are tried where one of those states has a level for them. A listed state needn't be the defect's stable one anywhere in the gap, and at a high charge may include carriers that the host traps beside it. The supercell has 48 atoms, and its images lie 10.7 Å apart. There, at one mean-value k-point, away from Γ, VASP relaxed 141 defect structures with PBEsol, and then, with r²SCAN+rVV10, each defect's best at each charge that it held. A relaxation stops, often at its first step in the second functional, once it is predicted to gain under 4 meV more in the first or 8 meV in the second, and that gain is counted. One that runs out of steps may have up to 50 meV left. The size correction (after Kumagai and Oba) uses a static permittivity of 5.5 to 5.7 by axis.", "A limit is the Fermi level at which the first of these native defects costs nothing, and says nothing of whether a dopant dissolves or is shallow.", "The remaining notes are on the crystal's structure and ground state.", "r²SCAN+rVV10 puts Cu's and Ag's filled d levels too high, so such a compound's gap is typically 0.6 to 1.1 eV too narrow, and can close."], "caution": "Some of these results are doubtful; see the notes after them.", "structure": {"cell": {"a": 8.347, "b": 8.773, "c": 6.051}, "sites": [["Ag", "2a", 0, 0, 0], ["Ag", "4c", 0.25, 0.25, 0.4981], ["Nb", "2a", 0, 0, 0.4995], ["Se", "4d", 0.2452, 0, 0.7348], ["S", "4e", 0, 0.2163, 0.2748]], "relaxed_in": "r²SCAN+rVV10", "starting_structure": "a calculated one from the Open Quantum Materials Database"}, "values": {"host_band_gap_eV": 2.28, "p_type_limit_above_valence_band_eV": -0.05, "n_type_limit_below_conduction_band_eV": 0.93, "growth_for_these_limits": "the best for each doping"}, "ground_state": {"method": "r²SCAN+rVV10", "program": "our DFT code", "energy_above_hull_meV_per_atom": 60, "magnetic_order": "none"}, "notes_on_the_results": {"notes": ["Aligned by the mean electrostatic potential, HSE06's valence-band top lies 0.34 eV below r²SCAN+rVV10's, and its conduction-band bottom 0.30 eV above r²SCAN+rVV10's, whose gap is 1.64 eV with the supercell's settings. The chemical potentials are bounded by the crystal's competing phases, calculated in our DFT code with r²SCAN+rVV10 at 0 K. Any lower form of its own formula is ignored. These energies put the crystal 60 meV per atom above its competing phases of other formulas, so it is taken as level with them, which narrows the chemical potentials' range or fixes them. No growth is in equilibrium with so unstable a crystal. Its own atoms' chemical potentials are on average 0.06 eV higher than those that are used, and one element's may be many times that, which could shift a limit either way.", "p-type limit: −0.05 eV, counted from the valence-band top into the gap, and so inside the band. Only with the Fermi level there would interstitial Ag (+) cost nothing. By HSE06's edges that is too near the edge to tell whether p-type doping is hindered. This is with chemical potentials, counted from the elements at 0 K, of −0.16 eV for Ag, −3.28 eV for Nb, −0.05 eV for Se and −0.20 eV for S, in equilibrium with solid AgSe₂ (structure by analogy), solid Ag₂Se from the Materials Project, solid AgNb₃S₆ (structure by analogy) and solid AgNbS₃ (structure by analogy). The limit depends on how stable solid AgSe₂ really is, for which only a predicted structure was used.", "In that growth, with the Fermi level at the valence-band top, the formation energies, in the order in which the donors would pin it, are 0.05 eV for interstitial Ag (+), 3.46 eV for Se on Ag (3+), 1.27 eV for Se on Ag (+), 2.56 eV for Nb on Ag (2+), 7.02 eV for interstitial Nb (5+), 6.08 eV for interstitial Nb (4+, spin 1/2), 5.00 eV for interstitial Nb (3+), 10.39 eV for Nb on Se (5+), 8.47 eV for Nb on Se (4+, spin 1/2), 2.12 eV for S on Ag (+), 4.46 eV for interstitial Nb (2+, spin 1/2), 2.24 eV for Nb on Ag (+, spin 1/2), 7.31 eV for Nb on Se (3+, spin 1), 2.46 eV for Ag on S (+), 2.50 eV for Ag on Se (+), 2.62 eV for the S vacancy (+, spin 1/2), 2.68 eV for S on Nb (+), 2.69 eV for the Se vacancy (+, spin 1/2), 6.71 eV for Nb on Se (2+, spin 3/2), 7.16 eV for Nb on Se (+, spin 2) and 7.16 eV for Nb on S (+). Where a defect costs more at a greater charge, by these energies it never takes that charge with the Fermi level in the gap. For a lower form of Nb on S (+), Nb on S (3+) and Nb on S (2+) there is only a rough estimate from PBEsol, by which each would pin the Fermi level later. Interstitial Ag (+) has 2 S at 2.78 to 2.81 Å, 2 Se at 2.83 to 3.39 Å and 3 Ag at 2.90 to 2.93 Å.", "n-type limit: 0.93 eV, counted from the conduction-band bottom into the gap. With the Fermi level there, the Ag vacancy (−) costs nothing. This is with chemical potentials, counted from the elements at 0 K, of −0.16 eV for Ag, −3.05 eV for Nb, −0.05 eV for Se and −0.32 eV for S, in equilibrium with solid AgSe₂ (structure by analogy), solid Ag₂Se from the Materials Project, solid AgNb₃S₆ (structure by analogy) and solid NbSe₃ from the Materials Project. The limit depends on how stable solid AgSe₂ really is, for which only a predicted structure was used.", "In that growth, with the Fermi level at the conduction-band bottom, the formation energies, in the order in which the acceptors would pin it, are −0.93 eV for the Ag vacancy (−), 0.36 eV for the Nb vacancy (4−, spin 1/2), 0.91 eV for the Nb vacancy (5−), 0.79 eV for Se on Nb (3−), 0.86 eV for Ag on Nb (3−, spin 1/2), 1.31 eV for Ag on Nb (4−), 1.24 eV for S on Nb (3−), 0.99 eV for S on Nb (2−, spin 1/2), 1.11 eV for Se on Nb (2−, spin 1/2), 1.12 eV for interstitial Se (2−), 1.26 eV for interstitial S (2−), 2.15 eV for the S vacancy (2−), 1.18 eV for interstitial Se (−, spin 1/2), 2.58 eV for the Se vacancy (2−), 1.42 eV for interstitial S (−, spin 1/2), 1.47 eV for S on Nb (−), 4.93 eV for Ag on S (3−), 1.68 eV for Se on Nb (−), 1.81 eV for the S vacancy (−, spin 1/2), 3.80 eV for Ag on S (2−, spin 1/2), 2.19 eV for the Se vacancy (−, spin 1/2), 3.09 eV for Ag on Se (−), 3.15 eV for Ag on S (−), 9.60 eV for Nb on Se (3−, spin 1), 10.13 eV for Nb on S (3−), 8.74 eV for Nb on S (2−, spin 1/2), 8.81 eV for Nb on Se (2−, spin 3/2), 6.76 eV for Nb on S (−, spin 1) and 8.69 eV for Nb on Se (−, spin 1). Where a defect costs more at a greater charge, by these energies it never takes that charge with the Fermi level in the gap. For S on Nb (5−), Se on Nb (5−) and a lower form of Nb on S (−, spin 1) there is only a rough estimate from PBEsol, by which each would pin the Fermi level later. Around the Ag vacancy (−), its 2 nearest S (at first 2.50 Å away) move about 0.15 Å inwards, its 2 nearest Se (at first 2.62 Å away) move about 0.15 Å inwards, and its 2 nearest Nb (at first 3.03 Å away) move by under 0.05 Å on average.", "The S vacancy (2+), the Se vacancy (2+), S on Ag (3+), S on Ag (2+), S on Nb (3+), S on Nb (2+), Se on Ag (2+), Se on Nb (+), Ag on S (3+), Ag on S (2+), Ag on Se (3+), Ag on Se (2+), Nb on S (5+), Nb on S (4+), Nb on Se (7+), Nb on Se (6+), Nb on Ag (4+) and Nb on Ag (3+) are left out, since each doesn't hold that charge here, and takes electrons from the valence band or from distant atoms. S on Nb (7−), S on Nb (6−), Se on Nb (7−), Se on Nb (6−), Ag on Se (3−), Ag on Se (2−) and Nb on Se (4−) are left out, since each doesn't hold that charge here, and gives electrons to the conduction band or to distant atoms. Whether a defect holds a charge was tested only in PBEsol or r²SCAN, so a state that is left out might be held with the Fermi level between r²SCAN's band edge and HSE06's. The p-type limit lies beyond r²SCAN's own band edge, so such a state could pin the Fermi level sooner. One of the runs for Nb on Se (3+, spin 1) gave no usable energy, so a cheaper form may have been missed. A hole or an electron in a wide orbital that is made of a band's own states is taken to move with that band's edge from r²SCAN to HSE06. The formation energies above include that change, which is 0.34 eV for interstitial Nb (4+, spin 1/2), 0.68 eV for S on Ag (+), 0.61 eV for Ag on S (3−), 0.30 eV for Ag on S (2−, spin 1/2) and 0.61 eV for Nb on S (3−)."]}, "run_times": {"this_property": ["Our DFT code, r²SCAN single point, 2 runs (8 atoms): 8 s (48 k-points) and 15 s (180 k-points) on 4 vCPUs (AMD EPYC).", "Our DFT code, r²SCAN single point with band energies, 3 runs (8 atoms, 48 k-points): from 15 s (bands at 7 k-points) to 20 s (bands at 70 k-points) on 4 vCPUs (AMD EPYC), summing to 52 s.", "Our DFT code, HSE06 single point with band energies (8 atoms, 54 k-points, bands at 4 k-points): 70 s on 16 vCPUs (AMD EPYC).", "Our DFT code, r²SCAN single point with band energies (8 atoms, 108 k-points, bands at 4 k-points): 11 s on 4 vCPUs (AMD EPYC).", "Our DFT code, r²SCAN DFPT Γ-point phonons, permittivity and Born charges with their ground state (8 atoms, 105 k-points, further k-points of its own for the field's response): 35 s on 16 vCPUs (AMD EPYC).", "pydefect, finite-size charge corrections, 202 runs: 2 to 3 s each on 4 vCPUs, summing to 7.0 min.", "Its runs, timed or not, include those on the perfect crystal, and any on an element, but not those behind its hull of competing phases."]}}